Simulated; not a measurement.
{"property": "capture of carriers at a defect's level", "host": "monoclinic HfO₂", "formula": "HfO2", "space_group": "P2_1/c", "defect": "C on a site of O next to In on a site of Hf", "symbol": "C_O–In_Hf", "level": "(0/-1)", "lies_on": "site 2 of O's 2 kinds (3 Hf at a mean 2.08 Å in the crystal)", "method": "Every value is calculated by DFT, and not measured, in our plane-wave PAW DFT code. Each is under its method's name: the screened hybrid HSE06; DD-r²SCAN, which is r²SCAN with a share of 1/ε∞ = 0.22 of unscreened exact exchange; the middle-range hybrid HISS; or plain r²SCAN, whose gap is too narrow. The cell has 144 sites, on r²SCAN's lattice, with one mean-value k-point and smooth cutoffs centred on 510 eV (HSE06 and HISS) and 540 eV (DD-r²SCAN and r²SCAN). Each charge's start came from a search of many sites, shapes and spins in r²SCAN and HSE06, on an earlier build. HSE06 relaxed those starts. To find two states that a downhill path joins, one charge's structure is then given the other charge and relaxed. Each method relaxed both states at those spins, and followed each along the line through the minima, with closed shells kept unpolarised. Lower electronic states were searched for at both minima's structures, and not at the other points. The points take a looser SCF tolerance than the default, which moved a test's energy by under 0.2 meV. Where the carrier leaves its orbital on the defect, the difference of the two curves is extended as a straight line. Levels have Kumagai and Oba's correction (Phys. Rev. B 89, 195205), and count from that method's own band edges. The ions beyond the cell are added, as a second vibration that a point charge displaces, to the relaxation energies, Huang–Rhys factors, light, barriers and cross-sections. Cross-sections follow Alkauskas, Yan and Van de Walle (Phys. Rev. B 90, 075202), on each method's anharmonic curves. All take HSE06's electron–phonon coupling with the bands within 26 meV of the edge, uncorrected for the cell's charge, and a point charge's Sommerfeld factor at HSE06's harmonic mean mass. That analysis is by our own code. There is no spin–orbit coupling, dispersion term, vibrational entropy or narrowing of the gap by vibrations.", "lab_check": {"result": "This kind missed most of the marks that were set before it was compared with measurements. Only its levels passed. The figures are HSE06's, mostly for Si, Ge and GaN, and no gate oxide or silicon nitride was checked.", "levels": "Passed in HSE06 and DD-r²SCAN, and missed in the other two. 55 of 57 were found, and missed by 0.13 eV on average (10% of the gap), and by up to 0.67. DD-r²SCAN's missed by 0.13, HISS's by 0.18 and r²SCAN's by 0.28. Differences within a host missed by 0.14 eV, which is 90% of their mean size, though those over 0.2 eV had the right sign in 93% of pairs. The only three in oxides (Ga₂O₃ and ZnO) were all about 0.4 eV too shallow (34 to 71% of their depth). HSE06's gaps of GaN and AlN are 8% too narrow, and the other hybrids' 5 to 16% too wide. Oxides' gaps may be further off.", "relaxation_energies": "Missed. 20 were too large by 0.17 eV on average (53% of the measured mean), as an offset and not a factor, and the other hybrids' were larger still. In GaN about 0.07 eV of that comes from how the measured ones are defined. Changes within a host were good to 28%, and those over 0.1 eV had the right sign in 96% of pairs. Ten phonon energies were 37% too low, largely as they leave out the ions beyond the cell.", "light": "Missed. All 16 energies were too low, by 0.45 eV on average (17%; DD-r²SCAN's missed by 12% and HISS's by 11%) and by up to 1.3 in ZnO, though changes over 0.2 eV within a host all had the right sign. Ten widths in GaN were within 11% on average, but their order was unreliable.", "cross_sections": "Missed badly. 30 of 44 got a value. The 16 that release under three times their relaxation energy were off by a median factor of 10, and by up to 10⁵. The other 14 were off by a median factor of about 6,000, and by up to 10¹⁰ or more, nearly all too low, as were all 7 at attractive centres.", "barriers": "Missed. The cross-sections' own had a value for only 11, which missed by 0.02 eV on average, or as much as their size. Of the 16 classical barriers on the curves, 8 were under 0.1 eV, and the rest were 0.12 to 2.3 eV. So a high barrier or a small cross-section here doesn't show that the real capture is slow."}, "known_error": "A random sample, of 69 levels of 25 defects, was repeated in HSE06 in a cell about twice as large, at one k-point. In gaps over 2 eV the levels moved by 0.3% of the gap on average, the relaxation energies by 1.5% of their mean and the barriers by 5% of theirs. In narrower gaps those were 1.3%, 7% and 27%, the last mostly in a few cases. Cross-sections typically moved under twofold, but at worst by over 10⁵ (in Ge). By the later, fuller set of those repeats, about one in nine distances between the minima, and one in seven Huang–Rhys factors, moved by 10% or more. Searching 26 crossings in all coordinates changed their barriers by about 20% of their mean, and lowered 5 by over 0.1 eV. In a small cell, VASP's HSE06 repeated 172 sums of the two relaxation energies to 0.3% of their mean in the wider gaps, and to 0.5% in the narrower. In one more it ended in another electronic state, and was 55% higher. A barrier that rests on an extended curve is rough. Searching 61 defects again, with three times the random moves, found a lower state at 7 of their 183 stable charges (4%).", "definitions": "Q is the mass-weighted distance along the straight line from the higher charge's minimum (x = 0) to the lower's (x = 1). A charge's relaxation energy is its energy at the other's structure above its own minimum. Its phonon energy is from the cell's curvature along Q about that minimum, and its Huang–Rhys factor counts the phonons in its relaxation. A barrier on the curves is the least classical energy at which the two states meet, with the carrier at its band's edge. Tunnelling or a crossing off the line can make a real activation energy far lower, and a repulsive centre's field adds to it. Marcus's is (released − λ)²/4λ, for the mean relaxation energy λ, where the two are within twofold. A capture is inverted if it releases more than the final charge's relaxation energy. Light's energies are vertical ones, between the level and that band's edge. They're given where they lie in the gap and both charges keep the carrier on the defect, and don't show that it glows. A width is at half height, for a Gaussian. It takes one vibration along the line for all those in the cell, and so is narrower than they would give wherever soft and stiff ones both take part. A cross-section is for direct capture by many phonons alone, into one final structure, and is the coefficient over √(3kT/m), with the density-of-states mass. It leaves out capture through excited or hydrogen-like states, other vibrations, Auger capture and light, so a real one can be far larger. The carrier is taken to be in its band, though many oxides trap holes by themselves. A host's atom between the sites, with an empty site beside it, has sometimes just swung aside by about 1 Å, with its bonds whole. A small v is a vacancy.", "notes_with_values_in_HSE06_unless_they_name_another_method": ["In this host HSE06 traps a hole with no defect, about 0.11 eV from its band's edge. So a defect binds one only by as much as its level is deeper than that.", "Some of these results are doubtful; see the notes after them."], "band_gap_eV": {"HSE06": 5.72, "DD-r²SCAN": 6.58, "HISS": 6.58, "r²SCAN": 4.59}, "level_above_valence_band_eV": {"HSE06": 5.24, "DD-r²SCAN": 5.72, "HISS": 6.0, "r²SCAN": 4.39}, "distance_between_the_minima_u½Å": {"HSE06": 4.71, "DD-r²SCAN": 4.73, "HISS": 4.77, "r²SCAN": 4.49}, "longest_move_of_an_atom_Å": {"HSE06": 0.38, "DD-r²SCAN": 0.38, "HISS": 0.39, "r²SCAN": 0.35}, "part_of_each_relaxation_energy_from_ions_beyond_the_cell_eV": 0.28, "states": [{"charge": 0, "net_spin_μB": 1, "structure_in_HSE06": "One C lies between the sites, with 1 O at 1.45 Å, 1 In at 2.10 Å and 1 Hf at 2.24 Å. One In lies on a 7-fold site of Hf, with 6 O at 2.04 to 2.50 Å and 1 C at 2.10 Å. A 3-fold site of O is empty, 1.02 Å from the C and 2.18 Å from the In. Those two atoms are 2.10 Å apart.", "relaxation_energy_eV": {"HSE06": 1.31, "DD-r²SCAN": 1.39, "HISS": 1.47, "r²SCAN": 1.19}, "phonon_energy_meV": {"HSE06": 21, "DD-r²SCAN": 22, "HISS": 22, "r²SCAN": 21}, "Huang_Rhys_factor": {"HSE06": 52.0, "DD-r²SCAN": 54.0, "HISS": 57.0, "r²SCAN": 47.0}}, {"charge": -1, "net_spin_μB": 2, "structure_in_HSE06": "One C lies between the sites, with 1 O at 1.42 Å, 1 In at 2.11 Å and 2 Hf at 2.26 to 2.56 Å. One In lies on a 7-fold site of Hf, with 6 O at 2.05 to 2.59 Å and 1 C at 2.11 Å. A 3-fold site of O is empty, 1.40 Å from the C and 2.11 Å from the In. Those two atoms are 2.11 Å apart.", "relaxation_is_a_rough_one_from_an_extended_curve_in": "HSE06, DD-r²SCAN, HISS and r²SCAN", "relaxation_energy_eV": {"HSE06": 1.01, "DD-r²SCAN": 1.12, "HISS": 1.16, "r²SCAN": 0.98}, "phonon_energy_meV": {"HSE06": 19, "DD-r²SCAN": 20, "HISS": 20, "r²SCAN": 18}, "Huang_Rhys_factor": {"HSE06": 42.0, "DD-r²SCAN": 46.0, "HISS": 47.0, "r²SCAN": 42.0}}], "electron_capture": {"reaction": "C_O–In_Hf(0) + e⁻ → C_O–In_Hf(-1)", "centre": "neutral", "energy_released_eV": {"HSE06": 0.48, "DD-r²SCAN": 0.86, "HISS": 0.58, "r²SCAN": 0.2}, "barrier_rests_on_an_extended_curve_in": "HSE06, DD-r²SCAN, HISS and r²SCAN", "barrier_on_the_curves_eV": {"HSE06": 0.09, "DD-r²SCAN": 0.02, "HISS": 0.09}, "Marcus's_barrier_eV": {"HSE06": 0.1, "DD-r²SCAN": 0.03, "HISS": 0.1, "r²SCAN": 0.18}, "absorbed_light_that_frees_the_carrier_eV": {"HSE06": 1.78, "DD-r²SCAN": 2.25, "HISS": 2.05, "r²SCAN": 1.39}, "direct_multiphonon_cross_section_at_300_K_cm²": {"HSE06": 1.3e-16, "DD-r²SCAN": 1.9e-15, "HISS": 1.1e-16, "r²SCAN": 3.8e-18}, "its_range_among_the_hybrids_in_decades": 1.2, "in_HSE06": {"coupling_eV_per_u½Å": 0.0078, "coupling_taken_at": "C_O–In_Hf(-1)", "Sommerfeld_factor_at_300_K": 1.0, "coefficient_at_300_K_cm³_per_s": 1.2e-09, "cross_section_cm²": {"150 K": 4.4e-17, "450 K": 2e-16}, "its_activation_energy_near_300_K_eV": 0.04}}, "hole_capture": {"reaction": "C_O–In_Hf(-1) + h⁺ → C_O–In_Hf(0)", "centre": "attractive", "energy_released_eV": {"HSE06": 5.24, "DD-r²SCAN": 5.72, "HISS": 6.0, "r²SCAN": 4.39}, "barrier_on_the_curves_eV": {"HSE06": "over 2.5", "DD-r²SCAN": "over 2.5", "HISS": "over 2.5", "r²SCAN": "over 2.5"}, "Marcus's_barrier_eV": {"HSE06": "over 2.5", "DD-r²SCAN": "over 2.5", "HISS": "over 2.5", "r²SCAN": 2.49}, "emitted_light_eV": {"HSE06": 3.94, "DD-r²SCAN": 4.33, "HISS": 4.52, "r²SCAN": 3.19}, "its_width_at_0_K_eV": {"HSE06": 0.48, "DD-r²SCAN": 0.5, "HISS": 0.51, "r²SCAN": 0.47}, "doubts_on_the_cross_section": "In HSE06 the capture releases over three times its relaxation energy, where one vibration gives far too little, and other routes usually take over. An attractive centre often captures much faster through its hydrogen-like states.", "direct_multiphonon_cross_section_at_300_K_cm²": {"HSE06": "under 1e-24", "DD-r²SCAN": "under 1e-24", "HISS": "under 1e-24", "r²SCAN": "under 1e-24"}, "in_HSE06": {"coupling_eV_per_u½Å": 0.0056, "coupling_taken_at": "C_O–In_Hf(-1)", "Sommerfeld_factor_at_300_K": 15.0}}, "agreement_between_methods": {"the_level_lies": {"in the gap's upper half": "HSE06, DD-r²SCAN, HISS and r²SCAN"}, "the_lower_barrier_on_the_curves_is": {"the electron's": "HSE06, DD-r²SCAN, HISS and r²SCAN"}, "the_electron's_capture_is": {"not inverted": "HSE06, DD-r²SCAN, HISS and r²SCAN"}, "the_hole's_capture_is": {"inverted": "HSE06, DD-r²SCAN, HISS and r²SCAN"}, "range_of_λ_among_the_hybrids_as_percent_of_its_mean": 13}, "atoms_in_HSE06": {"orbital_that_takes_the_carrier": "By Löwdin's projections at x = 0.5 and one k-point, which can make like atoms differ, it has 34% on Hf1 (mostly d) and 31% on Hf2 (mostly d), and 4% on the half of the atoms that is furthest from the defect.", "bonds_and_near_distances_that_change_most_Å_from_0_to_-1": ["Hf3–C1 2.879 → 2.560", "Hf1–Hf2 3.53 → 3.26", "Hf1–O10 2.153 → 2.351", "Hf1–O11 2.209 → 2.359", "O7–In1 2.415 → 2.532", "O1–In1 2.498 → 2.587", "Hf4–O6 2.128 → 2.049"], "columns": "atom | place at x = 0, in Å from the defect's middle | move to x = 1, in Å | moments at x = 0 and 1, in μB | Bader charges likewise", "nearest_atoms": ["C1 | 0.38 0.54 0.49 | -0.09 -0.01 0.37 | 0.60 0.61 | -0.44 -0.39", "In1 | -0.80 -1.13 0.03 | 0.08 0.03 -0.02 | 0.04 0.07 | 1.79 1.72", "O1 | 0.33 0.12 1.88 | -0.08 -0.17 0.29 | 0.09 0.13 | -1.27 -1.27", "O2 | -1.50 -2.49 -1.33 | 0.03 0.01 0.01 | 0.00 0.00 | -1.38 -1.38", "Hf1 | 2.19 1.69 -0.15 | -0.23 -0.09 -0.07 | 0.06 0.40 | 2.68 2.43", "O3 | 1.01 -2.16 0.60 | 0.05 0.00 0.00 | 0.02 0.01 | -1.34 -1.34", "O4 | -1.88 -2.50 1.39 | 0.01 0.01 0.00 | 0.00 0.00 | -1.39 -1.39", "Hf2 | -0.41 1.29 -2.51 | 0.07 -0.01 0.01 | 0.01 0.32 | 2.75 2.49", "O5 | -1.92 0.19 -1.57 | 0.03 -0.01 0.03 | 0.00 0.01 | -1.41 -1.41", "O6 | 1.34 2.23 -2.02 | 0.06 0.04 -0.13 | 0.00 0.04 | -1.38 -1.39", "O7 | -2.37 0.23 1.26 | -0.05 0.04 0.03 | 0.02 0.04 | -1.40 -1.40", "O8 | 2.91 0.18 1.19 | -0.04 -0.04 0.00 | 0.02 0.03 | -1.39 -1.40", "O9 | 0.81 -0.26 -3.06 | 0.01 -0.03 -0.03 | 0.00 0.01 | -1.38 -1.38", "Hf3 | -1.21 1.28 2.78 | -0.01 0.03 0.01 | 0.04 0.09 | 2.77 2.73", "O10 | 3.29 2.71 1.40 | -0.03 -0.01 0.01 | 0.00 0.01 | -1.41 -1.41", "O11 | 3.74 2.82 -1.25 | -0.02 -0.02 0.01 | 0.00 0.01 | -1.42 -1.41", "Hf4 | 2.55 3.78 -2.83 | 0.03 0.02 -0.01 | 0.00 0.01 | 2.78 2.76"]}, "curves_in_HSE06": {"columns": "x | Q in u½Å | the cell's energy in eV above its own minimum, of C_O–In_Hf(0) | of C_O–In_Hf(-1). Brackets mark a point that the curve leaves out, as one charge's electrons are changing their state there or before it, and a dash one that wasn't obtained.", "points": ["-1.33 | -6.28 | 2.619 | –", "-1.01 | -4.75 | 1.421 | –", "-0.69 | -3.23 | 0.622 | –", "-0.36 | -1.68 | 0.157 | (0.797)", "0.00 | 0.00 | 0.000 | (0.629)", "0.25 | 1.18 | 0.070 | 0.428", "0.50 | 2.35 | 0.272 | 0.211", "0.75 | 3.53 | 0.593 | 0.057", "1.00 | 4.71 | 1.023 | 0.000", "1.40 | 6.60 | 1.921 | 0.163", "1.76 | 8.29 | 2.946 | 0.619", "2.12 | 9.99 | 4.225 | 1.427", "2.48 | 11.66 | 5.797 | 2.629"]}, "host_crystal": {"primitive_cell_Å": ["5.1136 0.0000 -0.0068", "0.0000 5.1816 0.0000", "-0.8647 0.0000 5.2237"], "supercell_matrix": [[-1, 2, -1], [1, 2, 1], [2, -1, -1]], "nearest_image_Å": 12.4, "means_over_directions_in_r²SCAN": {"optical_permittivity": 4.55, "static_permittivity": 17.6, "mean_longitudinal_optical_phonon_meV": 83}, "masses_of_one_band_and_valley_in_HSE06": {"electron": {"density_of_states": 1.6, "harmonic_mean": 1.3}, "hole": {"density_of_states": 3.1, "harmonic_mean": 2.7}}}, "notes_on_the_results": {"notes_with_values_in_HSE06_unless_they_name_another_method": ["In C_O–In_Hf(0), C has left its site.", "This C_O–In_Hf(-1) lies 1.81 eV above the lowest that was found at that charge, and so is metastable. The level between the two charges' lowest states is at 3.43 eV from the valence band's edge.", "In C_O–In_Hf(-1), C has left its site.", "C_O–In_Hf(-1) is never the lowest charge (a negative U), by at least 0.14 eV: 0 and -3 are equal at 3.29 eV from the valence band's edge, though their lowest states and its own aren't all on one kind of site.", "At its own structure C_O–In_Hf(-1) has a lower electronic state than the one whose values are given: by 0.47 eV in r²SCAN (net spin 0 μB)."]}, "run_times": ["HSE06 relaxation and search for lower electronic states in our DFT code, 4 runs (144 atoms): 42 to 80 s each on one H100.", "HSE06 in our DFT code: both charges' relaxations, the points of both curves, and the searches for lower electronic states (144 atoms): 315 s on one H100.", "HSE06 relaxation of the perfect supercell, and band edges in the primitive cell, in our DFT code (144 atoms): 19 s on one H200.", "HSE06 electron–phonon couplings with the band edges in our DFT code (144 atoms): 124 s on one H100.", "DD-r²SCAN in our DFT code: both charges' relaxations, the points of both curves, and the searches for lower electronic states (144 atoms): 386 s on one H100.", "DD-r²SCAN relaxation of the perfect supercell, and band edges in the primitive cell, in our DFT code (144 atoms): 17 s on one H200.", "HISS in our DFT code: both charges' relaxations, the points of both curves, and the searches for lower electronic states (144 atoms): 502 s on one H100.", "HISS relaxation of the perfect supercell, and band edges in the primitive cell, in our DFT code (144 atoms): 49 s on one H200.", "r²SCAN in our DFT code: both charges' relaxations, the points of both curves, and the searches for lower electronic states (144 atoms): 1,857 s on 32 vCPUs (Intel Xeon 6975P-C).", "r²SCAN relaxation of the perfect supercell, and band edges in the primitive cell, in our DFT code (144 atoms): 20 s on 32 vCPUs (AMD EPYC)."]}